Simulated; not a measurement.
{"formula": "PaGeO4Cl", "space_group": "C2/m", "property": "orbital make-up of the electronic states", "method": {"name": "r²SCAN, with Löwdin's projections of the states", "program": "our DFT code", "known_error": "In our tests on 61 crystals, our DFT code and VASP agreed within 0.05 eV on a centre and 1 point on a share nine times in ten, but another choice of orbitals often changes a share by 10 to 60% of itself, and typically moves a centre by 0.1 eV, or by 0.3 for an early metal's d and 0.7 for a metal's p."}, "notes": ["Our DFT code projects the states on free atoms' orbitals, made orthogonal by Löwdin's method, and our own script averages over energy, so counts and shares are approximate.", "A shell's centre is the mean energy of the middle 80% of its filled states, over all its element's atoms, and its marks are the means around their 10% and 90% points. Its count includes its share of the bonds, so a formally empty shell has one too.", "What a shell has below the lowest energy that is counted, as in the 2s bands of N, O and F, is left out, so its count can be short.", "Energies are from the valence-band top, and states are counted down to −12 eV, or −17 for Ge 4s. A shell may have gaps between its marks, so its centre is a mean and needn't be a level. Weight in a distant band can pull a mark far out, and the centre too.", "In reality the 5f states of Pa are much changed by spin–orbit coupling and by correlation, which are left out, so their figures are only a rough guide.", "The shares of the highest filled and the lowest empty state are means over any states that are degenerate with them. Those within 0.3 eV can differ, since a flatter band nearby can outweigh that state.", "The rest of the states lies in shells that aren't named, such as most elements' outer s, or in no orbital, as between the atoms. Most metals' empty p shells aren't projected on, so their neighbours' counts and shares take in part of that weight.", "The d shell of Pa is wide enough to take in part of the neighbours' states, so its weight in the filled states can be too high.", "The remaining notes are on the crystal's structure and ground state.", "Few compounds of Pa have been made, so a missing competing phase is likelier than usual.", "Where empty 5f levels set the gap, that in r²SCAN can be far narrower than a hybrid functional's, and we haven't tested it against measurement.", "With spin–orbit coupling a gap in r²SCAN is usually too narrow, so it needn't be nearer the real one than the gap without."], "structure": {"cell": {"a": 10.09, "b": 6.918, "c": 6.774, "beta": 107.01}, "sites": [["Pa", "4i", 0.2416, 0, 0.142], ["Ge", "4i", 0.3627, 0, 0.7276], ["O", "4i", 0.287, 0, 0.4635], ["O", "4i", 0.4584, 0, 0.2117], ["O", "8j", 0.1993, 0.3098, 0.1485], ["Cl", "4i", 0.0152, 0, 0.7715]], "relaxed_in": "r²SCAN", "starting_structure": "a calculated one from the Alexandria database"}, "values": {"filled_shells": {"Pa 6d": {"electrons_per_atom": 1.6, "centre_eV": -3.31, "lower_mark_eV": -5.4, "upper_mark_eV": -1.6}, "Pa 5f": {"electrons_per_atom": 1.4, "centre_eV": -2.09, "lower_mark_eV": -4.4, "upper_mark_eV": -0.8}, "Ge 4s": {"electrons_per_atom": 0.6, "centre_eV": -8.01, "lower_mark_eV": -16.2, "upper_mark_eV": -6.1}, "Ge 4p": {"electrons_per_atom": 0.9, "centre_eV": -4.15, "lower_mark_eV": -4.9, "upper_mark_eV": -2.3}, "O 2p": {"electrons_per_atom": 4.7, "centre_eV": -2.45, "lower_mark_eV": -5.1, "upper_mark_eV": -0.8}, "Cl 3p": {"electrons_per_atom": 5.3, "centre_eV": -1.05, "lower_mark_eV": -2.7, "upper_mark_eV": -0.2}}, "shares_within_0.3_eV_of_the_valence_band_top_percent": {"Cl 3p": 74, "O 2p": 20, "Pa 5f": 3, "Pa 6d": 1, "the rest": 2}, "shares_within_0.3_eV_of_the_conduction_band_bottom_percent": {"Pa 5f": 94, "O 2p": 3, "Pa 6d": 1, "Cl 3p": 1, "Ge 4s": 1, "the rest": 1}, "shares_of_the_highest_filled_state_percent": {"Cl 3p": 84, "O 2p": 8, "Pa 5f": 4, "Pa 6d": 2, "the rest": 2}, "shares_of_the_lowest_empty_state_percent": {"Pa 5f": 97, "Pa 6d": 1, "Ge 4s": 1, "O 2p": 1, "the rest": 1}}, "ground_state": {"method": "r²SCAN", "program": "our DFT code", "energy_above_hull_meV_per_atom": 40, "magnetic_order": "none"}, "run_times": {"this_property": ["Our DFT code, r²SCAN single point with density of states (14 atoms, 100 k-points, 900-point k-mesh for the density of states): 25 s on 16 vCPUs (Intel Xeon)."]}}